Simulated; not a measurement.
{"series": "O at the N vacancy of amorphous Si₃N₄ in a stack of Si₃N₄ on the polar faces of GaN, by its depth at interface 1, the Ga face, (0001), of GaN under Si₃N₄", "what_changes": "its depth, and with it the local bonds and strain, which differ from site to site", "about": "These values are gathered from the members' own records, and the series may have further members that aren't given here. A pair of members is compared in the methods that have both. The methods disagree on it if two put it in opposite orders, each by more than any stated margin, and it's otherwise too close to tell if one is within that margin. Signs are counted likewise. A percentage is null where the mean size is within the margin. Agreement between methods doesn't show that they're right.", "quantities": [{"quantity": "the binding energy against the free atoms or radicals, in eV, with the Fermi level at mid-gap in GaN", "methods_and_checks": ["Plane-wave PAW DFT, with waves that fade out about a cutoff of 510 eV and end at 561, the one k-point (¼, ¼, ¼) and 0.01 eV of Gaussian smearing. The meta-GGA r²SCAN and the screened hybrid HSE06 each relaxed all the atoms, at a fixed lattice. The learned potential PET-MAD proposed the forms. Each defect is in its lowest held charge, and a group such as OH is whole unless a note says otherwise. A layer's band edges are calculated apart, in the same functional on a k-mesh, and lined up by the potential at its inner atoms. They are the bulk material's, and lack a thin layer's confinement, though a monolayer's are those of the lone sheet. A crystal's have r²SCAN's shift from spin–orbit coupling, which nothing else has, and a glass's lie in the tails of its bands. Against 10 measured activation energies of H₂'s reaction with dangling bonds and of the H's loss, with zero-point terms, HSE06 was 0.35 eV off on average (16% of their size). That missed our marks, but beat predicting no change between like cases. The others' mean misses were: HISS 0.36 eV (17%), r²SCAN 0.39 eV (18%). At the Si and Ge of a channel, its barriers counted from H₂ in the gas were on average 0.33 eV too low (21%), and its energies to free an H atom 0.48 eV too high (18%). Some of the measured barriers count from H₂ dissolved in the oxide, which could move that first error by 0.1 eV (6%) either way. Those are all in Si, SiGe, SiC or SiO₂, and no other material's, passivant's or step's energy was checked. r²SCAN's anharmonic X–H stretches were on average 2.6% from 12 measured ones, some of them on free surfaces. That failed our check, as it did no better between like cases than predicting no change. Against 10 measured levels of dangling bonds at Si and SiC under SiO₂, HSE06 was 0.58 eV off on average (28% of the gap). That failed our check, as it did no better between like cases than predicting no change. On Si its +1/0 levels were on average 0.31 eV too low (28%), and its 0/−1 levels 0.13 eV too high (12%). On SiC those of a C adatom over a second-layer C, which may not be the measured centre, were 2.01 eV too high (62%). On the hollow site, which was tried afterwards, its +1/0 level was 0.43 eV too low (13%), and its 0/−1 level 0.92 eV too high (28%). Against 46 measured levels of main-group defects in bulk crystals, placed in the middle of such stacks' channels, HSE06 gave a value for 43, and was 0.13 eV off on average (7% of the gap). That missed our marks, but beat predicting no change between like cases. Against 24 measured levels of transition metals placed likewise, HSE06 was 0.18 eV off on average (13% of the gap). That passed our check. Against 9 measured levels in insulators, which are less surely assigned, HSE06 gave a value for 7, and was 0.54 eV off on average (8% of the insulator's calculated gap), mostly too low. That missed our marks, but beat predicting no change between like cases. Against 36 measured valence offsets at insulators, HSE06 was 0.73 eV off on average (36% of their size), mostly too low. That missed our marks, but beat predicting no change between like cases. HSE06's isotropic hyperfine couplings were a median of 22% from 9 measured ones. That missed our marks, but beat predicting no change between like cases. For Si₃N₄ on the polar faces of GaN, the HSE06 barrier for holes from amorphous Si₃N₄ into GaN, at its (0001) face, is 0.10 eV (23%) over the median of 4 laboratories' measurements, which span 1.6 eV. For Si₃N₄ on the polar faces of GaN, the HSE06 barrier for holes from GaN into amorphous Si₃N₄, at its (000-1) face, is 0.51 eV (11% of the latter layer's calculated gap) under the median of 2 laboratories' measurements. At the nitride's K centre (a dangling bond on Si with three N behind it), HSE06 had the neutral's spin on that Si, as measured, at 6 of 6 sites, and the measured negative U at 2 of 6 sites (with no value at 1). The mean of its two levels was 1.22 eV too low (27% of the gap). This is no independent check. "], "members": [{"member": "at a depth of 1.2 Å (N253, which was bonded to two Si and one Ga)", "note": "At mid-gap HSE06 has the charge +1 when bare, and +1 with the passivant.", "HSE06": 8.7, "HISS": 9.07, "r²SCAN": 8.92}, {"member": "at a depth of 1.5 Å (N240, which was bonded to two Si and one Ga)", "note": "At mid-gap HSE06 has the charge +1 when bare, and +1 with the passivant. Bare: In charge 0 the atoms ended in different forms in HSE06 and r²SCAN, so part of their difference is one of structure. Bare: In HSE06's charge +1, 0 and −1 one of the stack's own H atoms has left its bond (N153–H154), which makes another defect. Its energy and levels include that reaction. With the passivant: In HSE06's charge +1 one of the stack's own H atoms has left its bond (N153–H154), which makes another defect. Its energy and levels include that reaction.", "HSE06": 7.68, "HISS": 7.94, "r²SCAN": 7.95}], "agreement": {"margin": 0.05, "all methods": {"on_each_member's_sign": {"agree": 2, "disagree": 0}, "on_each_pair's_order": {"agree": 1, "disagree": 0}}, "HISS against HSE06": {"on_each_member's_sign": {"agree": 2, "disagree": 0}, "on_each_pair's_order": {"agree": 1, "disagree": 0}, "mean_difference": 0.315, "mean_absolute_difference_as_percent_of_the_mean_size": 3.8, "mean_absolute_difference_in_changes_between_members_as_percent_of_their_mean_size": 10.8}, "r²SCAN against HSE06": {"on_each_member's_sign": {"agree": 2, "disagree": 0}, "on_each_pair's_order": {"agree": 1, "disagree": 0}, "mean_difference": 0.245, "mean_absolute_difference_as_percent_of_the_mean_size": 3.0, "mean_absolute_difference_in_changes_between_members_as_percent_of_their_mean_size": 4.9}}}, {"quantity": "the energy that passivation takes up, in eV, with atoms exchanged with their elements and the Fermi level at mid-gap in GaN", "methods_and_checks": ["Plane-wave PAW DFT, with waves that fade out about a cutoff of 510 eV and end at 561, the one k-point (¼, ¼, ¼) and 0.01 eV of Gaussian smearing. The meta-GGA r²SCAN and the screened hybrid HSE06 each relaxed all the atoms, at a fixed lattice. The learned potential PET-MAD proposed the forms. Each defect is in its lowest held charge, and a group such as OH is whole unless a note says otherwise. A layer's band edges are calculated apart, in the same functional on a k-mesh, and lined up by the potential at its inner atoms. They are the bulk material's, and lack a thin layer's confinement, though a monolayer's are those of the lone sheet. A crystal's have r²SCAN's shift from spin–orbit coupling, which nothing else has, and a glass's lie in the tails of its bands. Against 10 measured activation energies of H₂'s reaction with dangling bonds and of the H's loss, with zero-point terms, HSE06 was 0.35 eV off on average (16% of their size). That missed our marks, but beat predicting no change between like cases. The others' mean misses were: HISS 0.36 eV (17%), r²SCAN 0.39 eV (18%). At the Si and Ge of a channel, its barriers counted from H₂ in the gas were on average 0.33 eV too low (21%), and its energies to free an H atom 0.48 eV too high (18%). Some of the measured barriers count from H₂ dissolved in the oxide, which could move that first error by 0.1 eV (6%) either way. Those are all in Si, SiGe, SiC or SiO₂, and no other material's, passivant's or step's energy was checked. r²SCAN's anharmonic X–H stretches were on average 2.6% from 12 measured ones, some of them on free surfaces. That failed our check, as it did no better between like cases than predicting no change. Against 10 measured levels of dangling bonds at Si and SiC under SiO₂, HSE06 was 0.58 eV off on average (28% of the gap). That failed our check, as it did no better between like cases than predicting no change. On Si its +1/0 levels were on average 0.31 eV too low (28%), and its 0/−1 levels 0.13 eV too high (12%). On SiC those of a C adatom over a second-layer C, which may not be the measured centre, were 2.01 eV too high (62%). On the hollow site, which was tried afterwards, its +1/0 level was 0.43 eV too low (13%), and its 0/−1 level 0.92 eV too high (28%). Against 46 measured levels of main-group defects in bulk crystals, placed in the middle of such stacks' channels, HSE06 gave a value for 43, and was 0.13 eV off on average (7% of the gap). That missed our marks, but beat predicting no change between like cases. Against 24 measured levels of transition metals placed likewise, HSE06 was 0.18 eV off on average (13% of the gap). That passed our check. Against 9 measured levels in insulators, which are less surely assigned, HSE06 gave a value for 7, and was 0.54 eV off on average (8% of the insulator's calculated gap), mostly too low. That missed our marks, but beat predicting no change between like cases. Against 36 measured valence offsets at insulators, HSE06 was 0.73 eV off on average (36% of their size), mostly too low. That missed our marks, but beat predicting no change between like cases. HSE06's isotropic hyperfine couplings were a median of 22% from 9 measured ones. That missed our marks, but beat predicting no change between like cases. For Si₃N₄ on the polar faces of GaN, the HSE06 barrier for holes from amorphous Si₃N₄ into GaN, at its (0001) face, is 0.10 eV (23%) over the median of 4 laboratories' measurements, which span 1.6 eV. For Si₃N₄ on the polar faces of GaN, the HSE06 barrier for holes from GaN into amorphous Si₃N₄, at its (000-1) face, is 0.51 eV (11% of the latter layer's calculated gap) under the median of 2 laboratories' measurements. At the nitride's K centre (a dangling bond on Si with three N behind it), HSE06 had the neutral's spin on that Si, as measured, at 6 of 6 sites, and the measured negative U at 2 of 6 sites (with no value at 1). The mean of its two levels was 1.22 eV too low (27% of the gap). This is no independent check. "], "members": [{"member": "at a depth of 1.2 Å (N253, which was bonded to two Si and one Ga)", "note": "At mid-gap HSE06 has the charge +1 when bare, and +1 with the passivant.", "HSE06": -5.99, "HISS": -6.54, "r²SCAN": -6.09}, {"member": "at a depth of 1.5 Å (N240, which was bonded to two Si and one Ga)", "note": "At mid-gap HSE06 has the charge +1 when bare, and +1 with the passivant. Bare: In charge 0 the atoms ended in different forms in HSE06 and r²SCAN, so part of their difference is one of structure. Bare: In HSE06's charge +1, 0 and −1 one of the stack's own H atoms has left its bond (N153–H154), which makes another defect. Its energy and levels include that reaction. With the passivant: In HSE06's charge +1 one of the stack's own H atoms has left its bond (N153–H154), which makes another defect. Its energy and levels include that reaction.", "HSE06": -4.97, "HISS": -5.41, "r²SCAN": -5.12}], "agreement": {"margin": 0.05, "all methods": {"on_each_member's_sign": {"agree": 2, "disagree": 0}, "on_each_pair's_order": {"agree": 1, "disagree": 0}}, "HISS against HSE06": {"on_each_member's_sign": {"agree": 2, "disagree": 0}, "on_each_pair's_order": {"agree": 1, "disagree": 0}, "mean_difference": -0.495, "mean_absolute_difference_as_percent_of_the_mean_size": 9.0, "mean_absolute_difference_in_changes_between_members_as_percent_of_their_mean_size": 10.8}, "r²SCAN against HSE06": {"on_each_member's_sign": {"agree": 2, "disagree": 0}, "on_each_pair's_order": {"agree": 1, "disagree": 0}, "mean_difference": -0.125, "mean_absolute_difference_as_percent_of_the_mean_size": 2.3, "mean_absolute_difference_in_changes_between_members_as_percent_of_their_mean_size": 4.9}}}]}